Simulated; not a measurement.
{"formula": "Pb2In3PaSe6", "space_group": "C2/m", "property": "Bader charges", "method": {"name": "r²SCAN+rVV10, with Bader's analysis of the density", "program": "our DFT code", "known_error": "In our tests on over 100 crystals, our DFT code's and VASP's mean charges of an element differed by 0.01 e in the median, and by about 0.3 e at most, in perchlorates, where our DFT code's match a calculation with all the electrons."}, "notes": ["A Bader charge is not an oxidation state: in a salt it's usually smaller, and in an alloy it also counts how the atoms share the space.", "Our own script averages the atoms' charges, and gives any maximum of the density on a bond between two like atoms of a non-metal or metalloid to those atoms.", "The values leave out spin–orbit coupling.", "The remaining notes are on the crystal's structure and ground state.", "Few compounds of Pa have been made, so a missing competing phase is likelier than usual.", "With spin–orbit coupling a gap in r²SCAN+rVV10 is usually too narrow, so it needn't be nearer the real one than the gap without."], "caution": "The crystal's structure or ground state is in some doubt; see the notes after the results.", "structure": {"cell": {"a": 7.471, "b": 12.769, "c": 7.799, "beta": 107.89}, "sites": [["Pb", "4g", 0, 0.1667, 0], ["In", "2c", 0, 0, 0.5], ["In", "4h", 0, 0.3315, 0.5], ["Pa", "2b", 0, 0.5, 0], ["Se", "4i", 0.275, 0, 0.2315], ["Se", "8j", 0.2238, 0.3477, 0.2181]], "relaxed_in": "r²SCAN+rVV10", "starting_structure": "a calculated one from the Alexandria database"}, "values": {"mean_charges_e": {"Pb": 0.94, "In": 0.64, "Pa": 2.09, "Se": -0.98}, "mean_basin_volumes_Å3": {"Pb": 26.0, "In": 28.8, "Pa": 20.5, "Se": 32.6}}, "ground_state": {"method": "r²SCAN+rVV10", "program": "our DFT code", "energy_above_hull_meV_per_atom": 41, "magnetic_order": "none"}, "notes_on_the_results": {"notes": ["The remaining notes are on the crystal's structure and ground state.", "Spin–orbit coupling narrows the gap in r²SCAN+rVV10 little, if at all. In our tests on such compounds of Pb, Bi or Po, that gap was typically 20 to 30% narrower than HSE06's, which may itself be too wide."]}, "run_times": {"this_property": ["Our DFT code, r²SCAN+rVV10 single point with Bader charges (12 atoms, 5×5×5 k-mesh): 32 s on 16 vCPUs (Intel Xeon)."]}}